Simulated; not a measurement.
{"title": "A matched pair for the selective deposition of HfO₂: Hf(NMe₂)₄, with no inhibitor, on O-covered Ru and on HfO₂", "precursor": "Hf(NMe₂)₄ [tetrakis(dimethylamido)hafnium]", "series": ["Selective deposition: Hf(NMe₂)₄ [tetrakis(dimethylamido)hafnium], with no inhibitor, on two surfaces. The first is each member in turn, and the second is amorphous HfO₂ with 6.7 OH per nm²"], "method": "Plane-wave PAW DFT, on periodic slabs. Learned potentials quenched any glass and proposed the poses and paths, and r²SCAN+rVV10 refined the lowest, so it gives the structures, bond lengths and charges. The other functionals' energies are single points on those structures, with hybrids only where the slab has a gap. A lower pose or path may exist, and only a few sorts of first reaction were searched.", "known_errors": "Such calculations failed our test of whether they predict a measured selectivity. A kinetic rule, which we fixed beforehand, turned their energies into a call of growth on one surface, on the other, or with no selectivity. It was right for 22 of 50 published cases (44%), where always saying “no selectivity” is right for 25. Of the 25 selective cases it got 6 and had 3 backwards, and it called 9 of the other 25 selective. Where all the functionals agreed it was right for 19 of 38. On 24 further cases it got 11, as does that same guess. This tests the slabs, the energies and that rule together, and says nothing of any one energy's accuracy. The simpler comparisons of rates that are given here weren't tested themselves, and neither they nor the methods' agreement should be read as a forecast of whether or where a film grows. Each surface is one small, ideal patch, which is taken to stay as it is. A rate is that of the most reactive site that was found, however scarce, so a face with few such sites can seem as reactive as one with many. Steps, grain boundaries, dirt, later reactions, the precursor's decomposition in the gas and the growth of nuclei are left out, so a ratio of first steps' rates isn't a film's selectivity. This method's transition states missed our check against measurements: r²SCAN+rVV10 put 18 of 19, mostly of small molecules on silicon and metals, lower against the gas than experiments do, and was off by 0.38 eV on average (76% of their mean size, or 3.7 decades in a rate at 250 °C), and rev-vdW-DF2 by 0.30 eV (59%). A second check judged r²SCAN+rVV10's mean errors by pass marks that we fixed beforehand. Its measurements are mostly of small molecules, and its desorptions mostly of weakly bound ones, near 200 K. The 55 free-energy barriers to desorption from metals were 22% off, mostly too high, which passes, but is no better than guessing one value for all (rev-vdW-DF2 was 30% off, mostly too low, and misses). Without Au and Ag r²SCAN+rVV10's error is 32%, which would miss. The 31 on bare oxides and graphite were 18% off, which passes (rev-vdW-DF2 was 29% off, and misses). The 20 prefactors of desorption were 1.5 decades off, mostly too high, which only just passes, but is no better than guessing one value for all. The 16 free-energy barriers to a first reaction on metals were 26% off, mostly too low, which misses (rev-vdW-DF2 was 26% off, mostly too low, and misses). The 14 free-energy barriers to a layer's decomposition on metals were 51% off, mostly too high, which misses, and is no better than guessing one value for all (rev-vdW-DF2 was 50% off, and misses). The worst was four times too high, in a perfect layer that left its fragments no free site, and 3 more layers gave no value. The 10 chances that a precursor reacts at a collision were 4.2 decades off, too high in 8, which misses, and is no better than guessing one value for all (rev-vdW-DF2 was 4.0 decades off, too high in 8, and misses). About half of those references are our estimates from the dose that saturates a face, whereas the calculation is for its best site. The 12 chances that H₂ or CH₄ reacts at a collision with a metal were 1.6 decades off, too high in 12, which passes (rev-vdW-DF2 was 1.0 decades off, too high in 10, and passes). The 43 full layers' densities were 27% off, which misses. On metals the outcome was right for 42 of 43 molecules that react on heating, and 18 of 27 that leave whole, which misses. Another 5 of its slowest cases hadn't ended. No rate was checked for a precursor of Mo, Ru or Hf, on a native oxide, or for any precursor on a layer.", "definitions": "Energies are electronic ones, in eV, with no zero-point term. A binding energy, a top and a reaction energy count from the surface and the molecule apart, and are negative where they lie lower. A reaction's top is its highest saddle, or what stands in for one, and its products may lie higher still. Its barrier is that top above the whole molecule's bound state, as it's given. No barrier was searched between that state and the gas or a path's start, so the desorption barrier is taken as the binding's size. A reaction's values are those of the site where its path was followed, and its product may lie lower at another. A table of the fastest reaction's rates takes each method's own fastest at each temperature. A star marks what is bound to the surface, and ·H a molecule or ligand that has taken up a hydrogen.", "rates": {"about": "Rates are by transition-state theory, from each named method's energies on r²SCAN+rVV10's structures, with a value for each temperature. The spread is the range of the methods' logarithms. rev-vdW-DF2 and optB88-vdW are close kin, so their agreement shows little. Gases are ideal, with their translation, rigid rotation, symmetry number and spin. Calculated vibrations are r²SCAN+rVV10's harmonic ones, of the whole molecule and of the surface's light atoms that it engages. A small imaginary one counts as real, and any under 50 cm⁻¹ is raised to that. Estimated vibrations come from a rule of ours, which turns a gas's rigid motions into soft vibrations and is fitted to calculated ones, so their prefactors are only typical ones. On 919 calculated states, most of them outside that fit, it misses the free energy's thermal part by 12% on average (about 13-fold in a rate at 280 °C), and by far more with bulky ligands, so it's shifted to match a like calculated state where there is one. Every site is taken to cover 0.2 nm², to match the calculated one, to ignore its neighbours and to trap each molecule that strikes it while it's empty. Desorption follows from that by detailed balance. “At once” marks a constant over kT/h, about 10¹³ s⁻¹, where this theory fails and no spread is given. A reaction's rate is how fast an unreacted site is converted for good, if that were its only reaction. A product can fall back until its by-product leaves, or until a further step uses it up, which is assumed to take a second. Only the time that a site spends unreacted is counted, so a rate can exceed that step's. An H atom that splits off an arriving molecule on a metal is assumed not to return. The rate includes the wait for a molecule, so it can't exceed the collisions, and methods that all reach that limit may still differ on the barrier. Tunnelling, other conformers and a weakly bound molecule's free gliding are left out, so the spread isn't the whole error. These are single steps on an ideal face, and not rates of growth.", "celsius": [150, 250, 350], "pressures_Pa": {"precursor": 10}}, "surfaces": {"O-covered Ru": {"is": "Ru(0001), with a quarter layer of O in hcp hollows (2×2)", "work_function_eV": {"r²SCAN+rVV10": 5.29}}, "HfO₂": {"is": "amorphous HfO₂ with 6.7 OH per nm²", "note": "This is one patch of 1.2 nm² of one glass, whose sites differ from each other and from other patches'.", "slab's_band_edges_from_the_vacuum_eV": {"r²SCAN+rVV10": {"highest_filled": -5.69, "lowest_empty": -1.4}, "HSE06-D3(BJ)": {"highest_filled": -6.39, "lowest_empty": -1.07}}}}, "precursor_on_the_clean_surfaces": {"O-covered Ru": {"cell": "1.01 nm², 68 atoms before the gas, 3×3 k-points and 540 eV", "doubts": ["Some of these results are doubtful; see the notes after them."], "whole_molecule": {"held_by": "1 bond between its Hf and the face's O, 1 bond between its Hf and the face's Ru and 2 bonds between its N and the face's Ru", "shortest_distances_Å": {"its Hf to the face's O": 2.18, "its Hf to the face's Ru": 2.84, "its N to the face's Ru": 2.25}, "its_most_stretched_bond": "Hf–N, by 17%", "bader_charge_of_the_bound_molecule_e": 0.32, "binding_energy_eV": {"r²SCAN+rVV10": -3.22, "rev-vdW-DF2": -2.64, "optB88-vdW": -2.86, "spread": "0.58 eV (18%)"}, "vibrations": "calculated", "desorption": {"log10_rate_constant_per_second": {"r²SCAN+rVV10": [-12.9, -5.9, -1.1], "rev-vdW-DF2": [-6.0, -0.2, 3.6], "optB88-vdW": [-8.7, -2.4, 1.8], "spread": [6.9, 5.7, 4.7]}}}, "fastest_reaction_by_r²SCAN+rVV10_at_250_C": {"equation": "Hf(NMe₂)₄ → C₈H₂₃HfN₄* + H*, by C–H scission, on the face's metal atoms", "doubts": ["Some of these results are doubtful; see the notes after them."], "sort": "scission of one of its C–H bonds on the face's metal atoms", "lengths_at_its_top_Å": {"C–H, parting": 2.26}, "bader_charge_of_the_gas's_atoms_at_its_end_e": 0.48, "barrier_eV": {"r²SCAN+rVV10": 0.69, "rev-vdW-DF2": 0.72, "optB88-vdW": 0.8, "spread": "0.11 eV (16%)"}, "vibrations": "calculated and estimated", "notes_on_the_results": {"doubts": ["By r²SCAN+rVV10 at 250 °C its H could return within a second, so its rate holds only if that H is carried off.", "On its path the molecule comes near its periodic image, so the values include that contact."]}}, "log10_rate_of_the_fastest_reaction_per_site_per_second": {"r²SCAN+rVV10": [4.1, 4.1, 4.0], "rev-vdW-DF2": [4.1, 4.1, 4.0], "optB88-vdW": [4.1, 4.1, 4.0], "spread": [0.0, 0.0, 0.0]}, "other_reactions": [{"equation": "Hf(NMe₂)₄ → Hf(NMe₂)₃* + NMe₂*", "doubts": ["Its top is the highest structure on the lowest way through all that DFT's search calculated, and may be no true saddle.", "Some of these results are doubtful; see the notes after them."], "notes_on_the_results": {"doubts": ["At 250 °C its product mostly falls back.", "On its path the molecule comes near its periodic image, so the values include that contact.", "Its reaction energy is that of a lower form of the product, to which no way was calculated."]}}], "notes_on_the_results": {"doubts": ["The bound molecule comes within 2.5 Å of its periodic image, so its energy includes that contact."]}}, "HfO₂": {"cell": "1.19 nm², 105 atoms before the gas, 1×1 k-points and 540 eV", "doubts": ["Some of these results are doubtful; see the notes after them."], "whole_molecule": {"held_by": "1 bond between its Hf and the face's O, 1 bond between its N and the face's Hf and 1 hydrogen bond between its N and the face's H", "shortest_distances_Å": {"its Hf to the face's O": 2.13, "its N to the face's Hf": 2.33, "its N to the face's H": 1.88}, "its_most_stretched_bond": "Hf–N, by 11%", "bader_charge_of_the_bound_molecule_e": 0.07, "binding_energy_eV": {"r²SCAN+rVV10": -2.19, "rev-vdW-DF2": -1.83, "optB88-vdW": -2.14, "HSE06-D3(BJ)": -2.18, "ωB97M-V": -2.24, "spread": "0.41 eV (19%)"}, "vibrations": "calculated", "desorption": {"log10_rate_constant_per_second": {"r²SCAN+rVV10": [-2.5, 2.2, 5.5], "rev-vdW-DF2": [1.7, 5.7, 8.3], "optB88-vdW": [-1.9, 2.7, 5.9], "HSE06-D3(BJ)": [-2.4, 2.3, 5.5], "ωB97M-V": [-3.2, 1.7, 5.0], "spread": [4.9, 4.0, 3.3]}}}, "fastest_reaction_by_r²SCAN+rVV10_at_250_C": {"equation": "O–H* + Hf(NMe₂)₄ → O–Hf(NMe₂)₃* + HNMe₂", "doubts": ["Some of these results are doubtful; see the notes after them."], "sort": "exchange of its NMe₂ with the face's O–H", "lengths_at_its_top_Å": {"O–H, parting": 1.1, "H–N, forming": 1.5, "Hf–O, forming": 2.56}, "barrier_eV": {"r²SCAN+rVV10": 0.13, "rev-vdW-DF2": 0.16, "optB88-vdW": 0.12, "HSE06-D3(BJ)": 0.13, "ωB97M-V": 0.11, "spread": "0.05 eV (38%)"}, "desorption_barrier_of_the_by_product_eV": {"r²SCAN+rVV10": 1.08, "rev-vdW-DF2": 0.94, "optB88-vdW": 1.08, "HSE06-D3(BJ)": 0.92, "ωB97M-V": 1.17, "spread": "0.25 eV (23%)"}, "vibrations": "calculated and estimated", "notes_on_the_results": {"doubts": ["Another proposed path, which might be lower, came to nothing in DFT."]}}, "log10_rate_of_the_fastest_reaction_per_site_per_second": {"r²SCAN+rVV10": [4.1, 4.1, 4.0], "rev-vdW-DF2": [4.1, 4.1, 3.9], "optB88-vdW": [4.1, 4.1, 4.0], "HSE06-D3(BJ)": [4.1, 4.1, 4.0], "ωB97M-V": [4.1, 4.1, 4.0], "spread": [0.0, 0.0, 0.1]}, "other_reactions": [{"equation": "Hf(NMe₂)₄ → HfC₈H₂₄N₄(H)*, with what it took from the face in brackets", "no_result": "DFT followed it, but its top, its product or its rate was unsound, so its values are left out. As calculated it wasn't clearly faster than those that are given, though it might be."}, {"equation": "Hf(NMe₂)₄ → Hf(NMe₂)₃* + NMe₂*", "no_result": "DFT followed it, but its top, its product or its rate was unsound, so its values are left out. As calculated it wasn't clearly faster than those that are given, though it might be."}], "notes_on_the_results": {"doubts": ["The face has rearranged under the bound molecule, in that 1 of its Hf–O bonds parted. The binding includes that, and no barrier to it was searched for."]}}}, "comparison": {"about": "These are calculated steps on ideal slabs, and no forecast of whether or where a film grows, even where the methods agree. A rule that we built on such steps called 22 of 50 published cases of selective deposition rightly (44%), where always saying “no selectivity” gets 25. What follows comes from the same states as the rates above. The precursor's uptake is how often an empty site gains it for at least a second. Where the bound molecule stays that long, every collision is assumed to count, less any that a calculated saddle before that state turns back. Otherwise it's the collisions times the chance of its likeliest reaction that leaves its central atom there. It has a range where a product can fall back or carry that atom off, or where the whole molecule, if it ignored its neighbours, would fill most sites but leaves within a second, as the further step that uses that state up takes a second or no time. Where r²SCAN+rVV10 has a by-product leave within that second, its calculated exit is the further step, and gives no range.", "log10_of_the_precursor's_uptake_on_O-covered Ru_over_that_on_HfO₂": {"r²SCAN+rVV10": [0.0, 0.0, 0.0], "rev-vdW-DF2": [0.0, 0.0, 0.2], "optB88-vdW": [0.0, 0.0, 0.0], "spread": [0.0, 0.0, 0.2]}, "at_250_C": "By r²SCAN+rVV10, on O-covered Ru the precursor binds by 3.2 eV and stays, and is assumed to be taken up at every collision, which is an upper limit, as any barrier on its way in is left out. On HfO₂ the precursor is taken up by reacting (O–H* + Hf(NMe₂)₄ → O–Hf(NMe₂)₃* + HNMe₂), at about 10^4 s⁻¹. Its calculated uptake is within tenfold on the two by all 3 methods. It's over 1 s⁻¹ on both by all 3 methods."}, "run_times": {"about": "Measured hours of all the calculations that this pair draws on, most of which other records share. A card is a GPU.", "programs": ["dft", "dft", "PET-MAD-S 1.6.0", "simple-dftd3 1.7"], "r²SCAN+rVV10": {"core_hours": 933.21}, "rev-vdW-DF2": {"core_hours": 44.33}, "optB88-vdW": {"core_hours": 28.17}, "HSE06-D3(BJ)": {"core_hours": 3.02, "card_hours": 0.06}, "ωB97M-V": {"core_hours": 8.68, "card_hours": 0.14}, "searches, and other runs": {"core_hours": 143.32, "card_hours": 0.1}}}